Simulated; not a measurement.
{"formula": "Eu2SI2", "space_group": "R-3m", "property": "effective masses", "method": {"name": "r²SCAN+rVV10 without spin–orbit coupling or phonons, as the bare bands' conductivity masses, averaged over each edge's carriers at 300 K", "program": "The DFT code and BoltzTraP2 26.3.1", "known_error": "Our tests don't cover masses that fail their checks, or that are from a gap under 0.1 eV."}, "notes": ["r²SCAN+rVV10 puts europium's filled 4f states too high, so the holes here may be theirs where a real crystal's aren't.", "The remaining notes are on the crystal's structure and ground state.", "r²SCAN can make the volume of a compound of divalent Eu 5% too small.", "r²SCAN puts europium's filled 4f states too high, so the real gap may be much wider than r²SCAN's.", "r²SCAN+rVV10 can choose the wrong magnetic order, or give one to a crystal that really has none."], "caution": "Some of these results are doubtful; see the notes after them.", "structure": {"cell": {"a": 4.344, "c": 31.715}, "sites": [["Eu", "6c", 0, 0, 0.3842], ["S", "3a", 0, 0, 0], ["I", "6c", 0, 0, 0.2203]], "relaxed_in": "r²SCAN+rVV10", "starting_structure": "a calculated one from the Alexandria database"}, "values": {"electron_mass_mₑ": null, "hole_mass_mₑ": null}, "ground_state": {"method": "r²SCAN+rVV10", "program": "dft", "energy_above_hull_meV_per_atom": 44, "magnetic_order": "ferromagnetic", "kind_of_order_is_decided_in_this_method": false}, "notes_on_the_results": {"notes": ["Carrier masses, by BoltzTraP2 on the DFT code's bands in r²SCAN+rVV10 without spin–orbit coupling, whose gap is 0.07 eV. They are averaged over the carriers in all of a band edge's valleys at 300 K, with one relaxation time. Below, k is in the reciprocal axes of the conventional cell. The figures in these notes are only a guide, and aren't given as values.", "Electrons, whose edge lies at the zone-boundary point k = (0.5, 0, 0.5): 0.36 mₑ in the ab plane and 10.1 along c, with a harmonic mean of 0.53. Their density-of-states mass, that of one band with both spins which would hold as many carriers as all their valleys do, is 1.31 mₑ. At the edge's own wavevector, the next band of its spin lies 2.04 eV higher. Among the states within 0.1 eV of the edge, that vertical distance falls to about 1.98 eV. The other spin's edge lies about 0.54 eV higher.", "Holes, whose edge lies at Γ: 4.27 mₑ in the ab plane and 37.4 along c, with a harmonic mean of 6.06. Their density-of-states mass, that of one band with both spins which would hold as many carriers as all their valleys do, is 5.43 mₑ. Two bands of one spin meet at the edge, to within 5 meV. The other spin's edge lies about 2.52 eV lower.", "With a gap under 0.1 eV the masses are unsure, since a slight error in the levels could close it, or change a light mass greatly.", "The remaining notes are on the crystal's structure and ground state.", "The magnetic order is undecided, since the lowest states are too close to rank with confidence."]}, "run_times": {"this_property": ["r²SCAN+rVV10 single point with band energies, 6 runs (5 atoms, 722 k-points, spin-polarised): from 20 s (bands at 48 k-points) to 63 s (bands at 320 k-points) on 16 vCPUs (Intel Xeon), summing to 3.4 min.", "BoltzTraP2, band interpolation and Boltzmann transport (5 atoms, 15 bands, 704 irreducible k-points): 46 s on 4 vCPUs (AMD EPYC).", "Together these used 57 vCPU-minutes."]}}